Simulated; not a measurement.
{"film": "amorphous La₂Hf₂O₇", "guest": "Sc", "method": "Plane-wave PAW DFT in our DFT code, at Γ, in fixed periodic cells with one added atom of the guest. Many starts were proposed by a learned potential, and r²SCAN found every structure here, with a cutoff of 330 eV, coarse grids and a held total spin. Energies are single points at those structures, with a free spin and the program's search for lower electronic states, in r²SCAN, r²SCAN+rVV10 and PBEsol at 570 eV, and in HSE06 and DD-PBE0 at 510 eV. (The cutoffs are smooth, and the program's warnings quote their upper ends, 10% higher.) Another method may prefer another site, spin or path than r²SCAN's. DD-PBE0 is PBE0 with 1/ε∞ of exact exchange, here 0.24. A full shell with a wide gap was tested for a magnetic state only in r²SCAN. There is no spin–orbit coupling, and no thermal or zero-point term. A cell's highest filled and lowest empty Kohn–Sham levels are given where they lie at the guest, shifted for its images, which can put them outside the gap.", "cells": "The film is modelled by 6 periodic cells, with no surface, which were chosen from 8 for a low energy and a wide gap. First the learned potential PET-MAD-S 1.6 quenched them from the melt at a median rate of about 80 K/ps, with springs to keep hot anions from pairing. r²SCAN, in an earlier build of our DFT code, then aged each by keeping whichever of over 100 local disturbances lowered it, and r²SCAN+rVV10 relaxed it to zero stress. This record uses 2 of them.", "check_against_measurements": "We found no measured energy of solution or charge level to check these against. Ten ions' bonds in silica, two silicate glasses and As₂Se₃ were a mean of 3.7% from those in X-ray absorption, and mostly too long, which missed our mark of 3%. The measured ions have compensating charges nearby, which these lack, and six are in a glass of another composition.", "known_errors": "Cells scatter by a median 0.14 eV, and in 10 trials another seed's first search moved the stablest energy by a mean of 0.15 eV (each about 6% of a typical one), and at worst by 0.65 eV. In cells four times as large, 9 energies at charge +1 moved by a mean of 0.02 eV (about 1%), 16 at +2 by 0.10 eV (2%), and 10 at higher charges by 0.25 eV (5%), and at worst by 0.53 eV. About a tenth of charged sites have a potential that is centred away from the guest, and can be further off. VASP's r²SCAN, at the same structures, differed from 21 energies of solution by a mean of 0.04 eV (1.5%). A search twice as hard found a site over 0.1 eV lower for 16 of 81 charges, and ended that much higher for 3. Real films have rarer and deeper sites, and other defects, than a few small cells do, and their density may differ.", "film_alone": {"atoms_in_a_cell": {"Hf": 20, "La": 20, "O": 70}, "density_g_per_cm3": 7.73, "r²SCAN_permittivity_at_Γ_as_a_median_of_three_cells": {"static": 21.91, "optical": 4.13}, "gap_at_Γ_eV": {"r²SCAN": 4.1, "r²SCAN+rVV10": 4.03, "PBEsol": 3.6, "HSE06": 5.19, "DD-PBE0": 5.84}}, "definitions": "An energy of solution is that of moving one atom from its own crystal (hcp Sc, relaxed in each semilocal method on a dense mesh), or from the vacuum, to the lowest site found in a cell. Any electrons go to or from the middle of that method's gap. A real contact sets another Fermi level, and each eV higher adds the charge × 1 eV, so a negative energy needn't mean that the metal dissolves. A charge is the whole cell's, and needn't be the guest's oxidation state. Its images are corrected by Kumagai and Oba's scheme. Charges from 0 to +3 were tried. A learned potential relaxed over 100 starts in a cell, in its voids and its bonds, and at each charge r²SCAN relaxed the lowest few and some others. In cell 1 r²SCAN also started from low sites found there for Re, Ir and Co. In cell 2 r²SCAN also started from low sites found there for Au, Y and W. The guest replaces no atom, so a slow reaction with the film could end lower. A charge has values only if r²SCAN leaves no loose electron, hole or spin in the film in at least half of the cells, though the film's own bonds may take up or give a pair of electrons. A level under 0 or over the gap lies in a band. Two of the film's atoms count as bonded up to 0.33 Å over their covalent radii's sum, unless both are Si, Ge, B or P and they share two or more N, O or C neighbours. A bond is listed as broken or made only if their distance also changes by over 0.5 Å, and a metal's contacts with metals, Si or Ge aren't listed.", "stablest_charge_at_mid-gap": {"r²SCAN": "+3", "r²SCAN+rVV10": "+3", "PBEsol": "+3", "HSE06": "+3", "DD-PBE0": "+3"}, "its_mean_energy_of_solution_eV": {"from_its_crystal": {"r²SCAN": -4.39, "r²SCAN+rVV10": -4.68, "PBEsol": -4.33}, "from_the_free_atom": {"r²SCAN": -8.4, "r²SCAN+rVV10": -8.87, "PBEsol": -8.86, "HSE06": -8.53, "DD-PBE0": -8.56}}, "references'_moments_μB": {"the_free_atom": 1.0, "an_atom_of_its_crystal": {"r²SCAN": 0.7, "r²SCAN+rVV10": 0.7, "PBEsol": 0.0}}, "mean_charge_levels_over_the_valence_edge_eV": {"r²SCAN": {"+3/+1": 3.56}, "r²SCAN+rVV10": {"+3/+1": 3.53}, "PBEsol": {"+3/+1": 3.19}, "HSE06": {"+3/+1": 4.31}, "DD-PBE0": {"+3/+1": 4.64}}, "methods_agree_on": {"the_stablest_charge": true, "the_sign_from_its_crystal": true, "the_sign_from_the_free_atom": true}, "by_charge": {"+1": {"mean_from_its_crystal_eV": {"r²SCAN": -1.37, "r²SCAN+rVV10": -1.65, "PBEsol": -1.54}, "mean_from_the_free_atom_eV": {"r²SCAN": -5.38, "r²SCAN+rVV10": -5.84, "PBEsol": -6.07, "HSE06": -5.11, "DD-PBE0": -5.13}, "r²SCAN_lowest_sites": {"cell 1": {"from_its_crystal_eV": -1.34, "charge_correction_in_that_eV": 0.11, "film's_bonds_changed": {"broken": {"Hf–O": 1, "La–O": 4}, "made": {"La–O": 3}}, "neighbours_Å": "O 2.01, O 2.05, O 2.08, O 2.14, O 2.46, La 3.43", "guest's_Bader_charge_e": 1.71, "cell's_moment_μB": 0.0, "guest's_Hirshfeld_moment_μB": 0.12, "atoms_within_3.6_Å_of_the_guest_xyz": "O 0.40 1.64 -1.09; O -1.40 -0.54 -1.40; O -1.71 0.80 0.88; O 1.05 0.45 1.81; O 2.40 -0.21 -0.53; Hf -2.98 -0.69 -0.11; Hf 2.60 -0.79 1.41; La 0.72 2.74 1.40; O -2.11 -2.34 0.71; Hf 2.39 1.55 -1.62; La 0.52 -3.18 -1.20; La -0.94 1.09 -3.22"}, "cell 2": {"from_its_crystal_eV": -1.4, "charge_correction_in_that_eV": 0.12, "film's_bonds_changed": {"broken": {"Hf–O": 2, "La–O": 8}, "made": {"Hf–O": 3, "La–O": 9}}, "neighbours_Å": "O 1.99, O 2.05, O 2.07, O 2.12, O 2.13", "guest's_Bader_charge_e": 2.03, "cell's_moment_μB": 0, "atoms_within_3.6_Å_of_the_guest_xyz": "O -1.66 -0.23 -1.07; O 1.14 -1.49 -0.84; O 1.09 1.63 -0.67; O -0.54 1.22 1.64; O -0.22 -1.59 1.40; La -2.92 0.60 1.05; Hf 0.65 -3.10 0.31; La 2.39 -0.04 -2.21; O -2.17 2.30 -0.79; La 0.64 -0.16 3.27; O 2.77 -0.54 2.16"}}}, "+3": {"mean_from_its_crystal_eV": {"r²SCAN": -4.39, "r²SCAN+rVV10": -4.68, "PBEsol": -4.33}, "mean_from_the_free_atom_eV": {"r²SCAN": -8.4, "r²SCAN+rVV10": -8.87, "PBEsol": -8.86, "HSE06": -8.53, "DD-PBE0": -8.56}, "r²SCAN_lowest_sites": {"cell 1": {"from_its_crystal_eV": -4.51, "charge_correction_in_that_eV": 0.67, "film's_bonds_changed": {"broken": {"Hf–O": 1, "La–O": 4}, "made": {"La–O": 5}}, "neighbours_Å": "O 1.98, O 2.03, O 2.05, O 2.07, O 2.15", "guest's_Bader_charge_e": 2.04, "cell's_moment_μB": 0, "atoms_within_3.6_Å_of_the_guest_xyz": "O 0.61 1.55 -1.07; O 1.13 -1.66 0.23; O -1.67 0.86 0.83; O -1.39 -0.46 -1.47; O 1.19 0.47 1.73; Hf -2.93 -0.65 -0.16; O -1.96 -2.30 0.59; Hf 2.72 -0.79 1.26; O 3.07 -0.10 -0.65; La 0.90 2.78 1.35; La 0.31 -3.11 -1.33; Hf 2.58 1.60 -1.67; La -0.81 1.16 -3.24"}, "cell 2": {"from_its_crystal_eV": -4.27, "charge_correction_in_that_eV": 0.66, "film's_bonds_changed": {"broken": {"Hf–O": 1, "La–O": 9}, "made": {"Hf–O": 3, "La–O": 8}}, "neighbours_Å": "O 1.98, O 2.07, O 2.10, O 2.11, O 2.13", "guest's_Bader_charge_e": 2.05, "cell's_moment_μB": 0, "atoms_within_3.6_Å_of_the_guest_xyz": "O -1.67 -0.25 -1.04; O 1.13 -1.51 -0.85; O -0.54 1.20 1.64; O 1.12 1.67 -0.63; O -0.21 -1.60 1.40; La -2.92 0.60 1.10; Hf 0.63 -3.10 0.35; La 2.44 0.04 -2.14; O -2.17 2.31 -0.74; La 0.62 -0.12 3.28; O 0.52 0.83 -3.40; O 2.76 -0.58 2.22"}}}}, "charges_with_no_value": {"0": "In r²SCAN an electron lies in the film, away from the guest, in most or all of the cells.", "+2": "In r²SCAN an electron lies in the film, away from the guest, in most or all of the cells."}, "doubts": ["Some of these results are doubtful; see the notes after them."], "notes_on_the_results": {"doubts": ["At charge +1 in cell 2, in r²SCAN, r²SCAN+rVV10, PBEsol, HSE06 and DD-PBE0, an electron lies in the film, away from the guest.", "At charge +1 in cell 2, the film ends 0.08 eV lower in r²SCAN once the guest is taken out again, and that gain isn't counted.", "At charge +3 in cell 2, the film ends 0.08 eV lower in r²SCAN once the guest is taken out again, and that gain isn't counted."]}, "run_times": ["the guest's starting places, by geometry alone, 2 runs: 5 to 6 s each on 4 vCPUs (AMD EPYC 9755).", "relaxations with a learned potential, and not DFT, 16 runs (111 atoms): 7 to 20 s each on one shared H100.", "relaxations at each charge, in r²SCAN at the searches' cutoff, in our DFT code, 2 runs (111 atoms): 88 to 147 s each on one H100.", "relaxations at each charge, in r²SCAN at the searches' cutoff, in our DFT code, 5 runs (111 atoms): 441 to 3,032 s each on 4 vCPUs (AMD EPYC 9755).", "single points in r²SCAN, then r²SCAN+rVV10, then PBEsol, with the search for lower states, in our DFT code, 6 runs (110 to 111 atoms): 230 to 1,499 s each on 8 vCPUs (AMD EPYC 9755, Intel Xeon).", "single points in HSE06, then DD-PBE0, with the search for lower states, in our DFT code, 6 runs (110 to 111 atoms): 18 to 68 s each on one H100.", "relaxations of the film with the guest taken out, in r²SCAN at the searches' cutoff, in our DFT code, 2 runs (110 atoms): 515 to 720 s each on 4 vCPUs (AMD EPYC 9755).", "single points in r²SCAN, with the search for lower states, in our DFT code, 2 runs (110 atoms): 157 to 336 s each on 8 vCPUs (AMD EPYC 9755).", "the free atom in r²SCAN, in our DFT code (1 atoms): 70 s on 8 vCPUs (AMD EPYC).", "the free atom in r²SCAN+rVV10, in our DFT code (1 atoms): 98 s on 8 vCPUs (AMD EPYC).", "the free atom in PBEsol, in our DFT code (1 atoms): 54 s on 8 vCPUs (AMD EPYC).", "the free atom in HSE06, in our DFT code (1 atoms): 101 s on 8 vCPUs (AMD EPYC).", "the free atom in DD-PBE0, in our DFT code (1 atoms): 126 s on 8 vCPUs (AMD EPYC).", "the guest's own crystal, relaxed in r²SCAN, in our DFT code (2 atoms): 36 s on 8 vCPUs (AMD EPYC).", "the guest's own crystal, relaxed in r²SCAN+rVV10, in our DFT code (2 atoms): 35 s on 8 vCPUs (AMD EPYC).", "the guest's own crystal, relaxed in PBEsol, in our DFT code (2 atoms): 18 s on 8 vCPUs (AMD EPYC)."]}